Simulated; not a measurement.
{"formula": "C4H14F2N2O10P2U2", "space_group": "P-1", "property": "phonon spectrum", "method": {"name": "harmonic phonons by finite displacements in r²SCAN+rVV10", "program": "The DFT code for the forces and phonopy 4.13 for the interpolation, with our own scripts for the force constants and sums", "known_error": "In our tests of r²SCAN on insulators without moments, the highest optical frequency at Γ, without any longitudinal shift, was typically 1.3% from the measured one (91 crystals) and the entropy at 298 K 1.2% (62), with nine in ten within about 6 and 4%, but one soft polar mode was 30% too low."}, "notes": ["The force constants are from frozen waves at 8 distinct wavevectors, on a superlattice that is at least 13 Å across.", "The LO–TO splitting is from Born charges and ε∞ found by perturbation theory with r²SCAN.", "The optical frequencies at Γ are without the shift of the longitudinal modes.", "The sums over the modes are given whether or not the crystal survives to each temperature, and leave out anharmonicity and thermal expansion.", "An instability between the calculated wavevectors could be missed, as could a weak one to a uniform strain.", "The Debye temperature is that of a Debye spectrum with the same mean frequency, and can lie far from the usual one, which rests on the sound waves.", "The dispersion's lines are in the reciprocal axes of the conventional cell, and run from Γ up to the wave that doubles the primitive cell. A point with * is interpolated, which is least sure for the lowest branches, and can make a real mode imaginary. At ζ = 0 the longitudinal modes have their shift for that direction. Only the lowest and the highest modes are listed, and … stands for the rest.", "Wavevectors q are in the reciprocal axes of the conventional cell.", "The vibrations are calculated without spin–orbit coupling, which can shift them with such heavy atoms.", "The remaining notes are on the crystal's structure and ground state.", "Where empty 5f levels set the gap, that in r²SCAN+rVV10 can be far narrower than a hybrid functional's, and we haven't tested it against measurement.", "With spin–orbit coupling a gap in r²SCAN+rVV10 is usually too narrow, so it needn't be nearer the real one than the gap without."], "structure": {"cell": {"a": 6.563, "b": 6.883, "c": 9.009, "alpha": 102.76, "beta": 109.6, "gamma": 97.99}, "sites": [["N", "2i", 0.1791, 0.4077, 0.4887], ["H", "2i", 0.0664, 0.8024, 0.7272], ["H", "2i", 0.11, 0.7979, 0.5437], ["H", "2i", 0.1488, 0.4582, 0.7174], ["H", "2i", 0.2376, 0.4851, 0.4184], ["H", "2i", 0.2718, 0.3609, -0.0226], ["H", "2i", 0.2776, 0.3048, 0.5106], ["H", "2i", 0.3728, 0.6327, 0.7127], ["U", "2i", 0.3159, 0.882, 0.2558], ["C", "2i", 0.0578, 0.703, 0.6123], ["C", "2i", 0.1996, 0.551, 0.6466], ["P", "2i", 0.1807, 0.3303, 0.0927], ["O", "2i", 0.0728, 0.7191, 0.9901], ["O", "2i", 0.0797, 0.889, 0.3123], ["O", "2i", 0.2668, 0.5274, 0.2367], ["O", "2i", 0.2651, 0.1567, 0.1547], ["O", "2i", 0.4394, 0.1262, 0.7879], ["F", "2i", 0.5014, 0.1797, 0.4847]], "relaxed_in": "r²SCAN+rVV10", "starting_structure": "a measured one from the Crystallography Open Database"}, "values": {"has_imaginary_modes": false, "highest_frequency_cm-1": 3300, "optical_frequencies_at_gamma_cm-1": [56, 62, 67, 79, 84, 98, 101, 107, 111, 130, 137, 137, 143, 161, 164, 165, 175, 187, 200, 208, 220, 225, 238, 243, 244, 250, 255, 260, 265, 270, 274, 274, 286, 314, 320, 355, 361, 427, 431, 460, 464, 466, 494, 499, 578, 578, 581, 819, 828, 829, 838, 860, 869, 886, 900, 900, 940, 986, 988, 1003, 1009, 1011, 1012, 1018, 1031, 1039, 1047, 1052, 1065, 1074, 1079, 1106, 1161, 1211, 1221, 1331, 1331, 1340, 1345, 1407, 1419, 1431, 1441, 1455, 1469, 1475, 1479, 1487, 1493, 1650, 1661, 2489, 2489, 3062, 3064, 3076, 3078, 3106, 3108, 3146, 3146, 3166, 3166, 3287, 3292], "highest_longitudinal_frequency_at_gamma_cm-1": 3299, "frequencies_at_zone_boundary_cm-1": {"q = (1/2, 1/2, 1/2)": [23, 51, 54, 64, 65, 82, 87, 91, 95, 100, 101, 120, 134, 137, 142, 149, 159, 162, 170, 193, 194, 201, 204, 207, 229, 230, 233, 241, 255, 263, 263, 271, 274, 281, 291, 291, 319, 322, 351, 352, 427, 445, 452, 461, 466, 498, 502, 573, 583, 584, 819, 820, 821, 833, 857, 869, 886, 915, 921, 948, 982, 988, 1006, 1007, 1011, 1014, 1024, 1030, 1045, 1049, 1050, 1076, 1079, 1108, 1123, 1163, 1213, 1222, 1328, 1335, 1339, 1344, 1405, 1417, 1434, 1441, 1452, 1470, 1476, 1480, 1485, 1494, 1654, 1661, 2488, 2491, 3060, 3068, 3076, 3080, 3106, 3107, 3146, 3146, 3166, 3166, 3286, 3299], "q = (0, 0, 1/2)": [24, 34, 40, 46, 68, 75, 81, 84, 101, 102, 106, 110, 125, 135, 144, 148, 152, 162, 163, 178, 192, 201, 207, 232, 233, 235, 241, 244, 250, 261, 263, 265, 271, 279, 288, 291, 317, 318, 354, 391, 423, 435, 461, 464, 465, 493, 502, 578, 581, 594, 819, 830, 832, 838, 860, 869, 886, 898, 903, 940, 985, 988, 1005, 1010, 1012, 1014, 1015, 1031, 1042, 1048, 1052, 1065, 1074, 1080, 1147, 1164, 1211, 1220, 1331, 1331, 1340, 1344, 1407, 1420, 1432, 1443, 1455, 1469, 1475, 1481, 1486, 1492, 1651, 1661, 2489, 2490, 3064, 3067, 3078, 3079, 3106, 3109, 3146, 3146, 3166, 3166, 3287, 3292], "q = (1/2, 1/2, 0)": [26, 48, 49, 53, 69, 72, 84, 86, 92, 106, 116, 122, 124, 135, 140, 157, 158, 162, 179, 182, 186, 206, 210, 219, 222, 222, 233, 249, 253, 260, 267, 274, 274, 276, 284, 292, 318, 319, 354, 355, 428, 442, 451, 462, 465, 498, 502, 576, 578, 583, 818, 820, 821, 833, 857, 869, 886, 918, 920, 947, 983, 988, 1005, 1007, 1008, 1016, 1025, 1026, 1047, 1047, 1051, 1077, 1079, 1095, 1142, 1161, 1214, 1220, 1328, 1335, 1340, 1345, 1405, 1418, 1434, 1441, 1452, 1470, 1475, 1480, 1486, 1493, 1654, 1661, 2488, 2491, 3058, 3068, 3075, 3080, 3106, 3107, 3146, 3146, 3166, 3166, 3286, 3300], "q = (1/2, 0, 0)": [27, 40, 41, 60, 70, 78, 83, 86, 102, 105, 106, 114, 115, 124, 141, 141, 157, 162, 174, 179, 192, 198, 204, 227, 232, 237, 242, 246, 255, 257, 261, 265, 273, 278, 278, 286, 311, 321, 355, 366, 430, 431, 459, 464, 465, 496, 501, 575, 578, 584, 819, 821, 831, 833, 856, 869, 886, 914, 940, 942, 985, 988, 1007, 1009, 1010, 1011, 1019, 1030, 1045, 1047, 1050, 1065, 1075, 1079, 1134, 1161, 1213, 1220, 1331, 1332, 1339, 1344, 1405, 1418, 1434, 1441, 1454, 1470, 1474, 1480, 1486, 1493, 1654, 1662, 2489, 2491, 3059, 3068, 3075, 3081, 3106, 3107, 3146, 3146, 3166, 3166, 3291, 3294], "q = (1/2, 0, 1/2)": [28, 32, 49, 56, 62, 67, 78, 83, 98, 105, 112, 112, 125, 135, 141, 145, 155, 163, 165, 180, 190, 198, 204, 221, 227, 241, 243, 244, 251, 256, 263, 265, 267, 273, 276, 286, 311, 318, 358, 359, 426, 433, 459, 464, 465, 495, 501, 570, 583, 585, 818, 822, 833, 836, 856, 869, 886, 913, 940, 942, 985, 988, 1009, 1009, 1010, 1013, 1019, 1032, 1039, 1048, 1054, 1065, 1078, 1080, 1110, 1163, 1212, 1219, 1331, 1331, 1341, 1344, 1405, 1418, 1434, 1441, 1451, 1470, 1475, 1480, 1485, 1494, 1654, 1662, 2489, 2491, 3063, 3068, 3076, 3081, 3106, 3108, 3146, 3146, 3166, 3167, 3291, 3294], "q = (0, 1/2, 1/2)": [34, 46, 49, 60, 71, 75, 85, 89, 90, 102, 117, 118, 119, 136, 141, 148, 163, 168, 170, 182, 188, 207, 212, 218, 218, 224, 240, 251, 253, 257, 268, 272, 275, 280, 293, 300, 310, 325, 357, 359, 425, 444, 454, 461, 465, 496, 504, 580, 584, 586, 819, 827, 832, 833, 856, 869, 886, 897, 903, 942, 986, 987, 1006, 1008, 1008, 1012, 1026, 1028, 1046, 1047, 1051, 1075, 1080, 1098, 1146, 1162, 1211, 1219, 1332, 1333, 1339, 1344, 1407, 1417, 1431, 1440, 1454, 1469, 1476, 1479, 1486, 1493, 1651, 1660, 2489, 2490, 3064, 3066, 3078, 3078, 3106, 3108, 3146, 3146, 3166, 3166, 3291, 3293], "q = (0, 1/2, 0)": [34, 46, 53, 60, 68, 76, 86, 88, 90, 97, 110, 118, 122, 142, 144, 155, 159, 163, 167, 192, 193, 201, 204, 215, 225, 228, 235, 238, 258, 259, 266, 270, 280, 281, 296, 303, 310, 326, 357, 358, 426, 448, 453, 460, 465, 498, 499, 576, 581, 586, 819, 827, 833, 833, 856, 869, 886, 899, 900, 943, 986, 988, 1006, 1007, 1008, 1015, 1024, 1030, 1047, 1047, 1052, 1074, 1077, 1125, 1125, 1161, 1211, 1219, 1333, 1333, 1339, 1344, 1407, 1419, 1431, 1440, 1456, 1468, 1477, 1479, 1485, 1493, 1651, 1660, 2489, 2490, 3063, 3064, 3076, 3078, 3106, 3107, 3146, 3146, 3166, 3166, 3291, 3293]}, "dispersion_cm-1": {"(ζ, 0, 0)": {"ζ = 0": [0, 0, 0, 56, 62, 67, 79, 88, 98, 103, 107, 111, 130, 137, 139, 143, 161, "…", 3147, 3166, 3166, 3292, 3292], "ζ = 1/4*": [21, 29, 41, 51, 65, 72, 83, 86, 97, 105, 108, 111, 124, 130, 137, "…", 3146, 3166, 3166, 3291, 3294], "ζ = 1/2": [27, 40, 41, 60, 71, 78, 83, 86, 102, 105, 106, 114, 115, 124, 141, "…", 3146, 3166, 3166, 3291, 3294]}, "(0, ζ, 0)": {"ζ = 0": [0, 0, 0, 56, 62, 68, 79, 87, 98, 104, 107, 111, 130, 137, 139, 143, 161, "…", 3146, 3166, 3166, 3291, 3292], "ζ = 1/4*": [21, 24, 52, 57, 64, 77, 82, 84, 91, 99, 104, 119, 128, 140, 142, "…", 3146, 3166, 3166, 3291, 3293], "ζ = 1/2": [34, 46, 53, 60, 68, 76, 86, 88, 90, 97, 110, 118, 122, 142, 144, "…", 3146, 3166, 3166, 3291, 3293]}, "(0, 0, ζ)": {"ζ = 0": [0, 0, 0, 56, 62, 67, 79, 87, 98, 101, 107, 111, 130, 137, 137, 143, 161, "…", 3146, 3166, 3166, 3287, 3292], "ζ = 1/4*": [14, 21, 34, 55, 58, 71, 82, 87, 98, 104, 105, 109, 131, 134, 140, "…", 3146, 3166, 3166, 3287, 3292], "ζ = 1/2": [24, 34, 40, 46, 68, 75, 81, 84, 101, 102, 106, 110, 125, 135, 144, "…", 3146, 3166, 3166, 3287, 3292]}}, "density_of_states": {"bin_width_cm-1": 200, "percent_of_modes": [20, 17, 9, 0, 11, 13, 6, 9, 2, 0, 0, 0, 2, 0, 0, 9, 2]}, "mean_frequency_cm-1": 983, "mean_frequency_by_element_cm-1": {"N": 783, "H": 1716, "U": 146, "C": 840, "P": 579, "O": 446, "F": 263}, "debye_temperature_of_the_mean_frequency_K": 1886, "widest_gap_cm-1": 826, "branch_groups": [{"branches": 38, "range_cm-1": [0, 344], "kinetic_energy_percent": {"O": 46, "U": 15, "F": 11}}, {"branches": 2, "range_cm-1": [351, 393], "kinetic_energy_percent": {"F": 86}}, {"branches": 5, "range_cm-1": [423, 466], "kinetic_energy_percent": {"O": 32, "C": 23, "H": 22, "N": 14}}, {"branches": 2, "range_cm-1": [492, 504], "kinetic_energy_percent": {"O": 79, "P": 15}}, {"branches": 3, "range_cm-1": [570, 600], "kinetic_energy_percent": {"O": 39, "P": 27, "H": 24}}, {"branches": 4, "range_cm-1": [818, 838], "kinetic_energy_percent": {"O": 48, "H": 21, "C": 20}}, {"branches": 1, "range_cm-1": [856, 860], "kinetic_energy_percent": {"H": 71, "C": 12, "N": 11}}, {"branches": 1, "range_cm-1": [869, 869], "kinetic_energy_percent": {"C": 41, "N": 30, "H": 28}}, {"branches": 1, "range_cm-1": [886, 886], "kinetic_energy_percent": {"C": 41, "H": 35, "N": 24}}, {"branches": 3, "range_cm-1": [897, 948], "kinetic_energy_percent": {"O": 58, "H": 27}}, {"branches": 2, "range_cm-1": [981, 992], "kinetic_energy_percent": {"H": 75, "O": 14, "P": 10}}, {"branches": 14, "range_cm-1": [1003, 1166], "kinetic_energy_percent": {"H": 37, "O": 29, "C": 16, "P": 12}}, {"branches": 2, "range_cm-1": [1211, 1223], "kinetic_energy_percent": {"H": 70, "C": 23}}, {"branches": 4, "range_cm-1": [1328, 1345], "kinetic_energy_percent": {"H": 82, "C": 12}}, {"branches": 1, "range_cm-1": [1405, 1407], "kinetic_energy_percent": {"H": 73, "C": 24}}, {"branches": 1, "range_cm-1": [1417, 1420], "kinetic_energy_percent": {"H": 80, "C": 18}}, {"branches": 2, "range_cm-1": [1431, 1443], "kinetic_energy_percent": {"H": 76, "C": 19}}, {"branches": 1, "range_cm-1": [1451, 1456], "kinetic_energy_percent": {"H": 86}}, {"branches": 5, "range_cm-1": [1468, 1494], "kinetic_energy_percent": {"H": 87}}, {"branches": 2, "range_cm-1": [1650, 1662], "kinetic_energy_percent": {"H": 94}}, {"branches": 2, "range_cm-1": [2488, 2491], "kinetic_energy_percent": {"H": 97}}, {"branches": 4, "range_cm-1": [3058, 3083], "kinetic_energy_percent": {"H": 94}}, {"branches": 2, "range_cm-1": [3106, 3110], "kinetic_energy_percent": {"H": 94}}, {"branches": 2, "range_cm-1": [3146, 3147], "kinetic_energy_percent": {"H": 91}}, {"branches": 2, "range_cm-1": [3165, 3167], "kinetic_energy_percent": {"H": 90}}, {"branches": 2, "range_cm-1": [3286, 3300], "kinetic_energy_percent": {"H": 93}}], "zero_point_energy_meV_per_atom": 182.8, "vibrational_free_energy_meV_per_atom": {"50 K": 183, "100 K": 181, "200 K": 174, "298 K": 162, "600 K": 104, "1000 K": -13}, "vibrational_entropy_J_per_K_mol_atoms": {"50 K": 1.6, "100 K": 4.3, "200 K": 9.3, "298 K": 13.3, "600 K": 23.2, "1000 K": 32.7}, "isochoric_heat_capacity_J_per_K_mol_atoms": {"50 K": 2.5, "100 K": 5.5, "200 K": 9.0, "298 K": 11.5, "600 K": 16.8, "1000 K": 20.2}, "isochoric_specific_heat_at_298_K_J_per_g_K": 0.499, "mean_on_site_force_constant_N_per_m": {"N": 914, "H": 230, "U": 776, "C": 849, "P": 948, "O": 298, "F": 89}, "rms_displacement_along_one_axis_at_298_K_Å": {"N": 0.151, "H": 0.207, "U": 0.109, "C": 0.15, "P": 0.117, "O": 0.152, "F": 0.144}, "rms_displacement_along_one_axis_at_0_K_Å": {"N": 0.068, "H": 0.134, "U": 0.033, "C": 0.07, "P": 0.048, "O": 0.07, "F": 0.067}, "rms_displacement_by_axis_at_298_K_Å": {"N": {"a": 0.128, "b": 0.149, "c": 0.154}, "H": {"a": 0.206, "b": 0.209, "c": 0.199}, "U": {"a": 0.121, "b": 0.092, "c": 0.126}, "C": {"a": 0.152, "b": 0.149, "c": 0.149}, "P": {"a": 0.147, "b": 0.092, "c": 0.118}, "O": {"a": 0.163, "b": 0.138, "c": 0.167}, "F": {"a": 0.186, "b": 0.109, "c": 0.157}}}, "ground_state": {"method": "r²SCAN+rVV10", "program": "dft", "energy_above_hull_meV_per_atom": 126, "magnetic_order": "none"}, "notes_on_the_results": {"notes": ["The zone's boundary is listed only where a wave doubles the cell. The softest mode there has 64% of its kinetic energy on U and 18% on O. O moves furthest."]}, "run_times": {"this_property": ["r²SCAN+rVV10 single point, 487 runs: from 8 s (36 atoms, 4×4×4 k-mesh) to 88 s (72 atoms, 32 k-points) on 16 vCPUs, summing to 4.0 h.", "r²SCAN DFPT permittivity and Born charges with their ground state (36 atoms, 48 k-points, 4×4×4 k-mesh for the field's response in a reduced basis): 3.2 min on 16 vCPUs (AMD EPYC).", "phonopy, phonon spectrum and thermal properties from given force constants (36 atoms): 25 s on 4 vCPUs (AMD EPYC).", "phonopy, phonon density of states from given force constants (36 atoms): 11 s on 4 vCPUs (AMD EPYC).", "phonopy, phonon dispersion from given force constants (36 atoms): 3 s on 4 vCPUs (AMD EPYC).", "Together these used 66 vCPU-hours."]}}